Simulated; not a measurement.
{"formula": "Ca2ScSbO6", "space_group": "C2/m", "property": "relaxed structure and formation energy", "method": {"name": "r²SCAN", "program": "dft", "known_error": "On oxides and halides in our tests, it missed measured formation enthalpies by 0.07 eV per atom and volumes by 1% on average. Its competing phases and elements may have used any of our builds. Put on one zero, their energies agreed within 0.13 meV per atom in nine of ten, but about one magnetic run in fifty ended in another state."}, "notes": ["A learned potential took the relaxation's first steps, and DFT finished it. No distortion of lower symmetry was looked for, except any that an order of spins or orbitals brings, so the crystal may be unstable against one.", "The values with spin–orbit coupling rest on a further run, with no atom moved. All the others leave it out.", "The hull is built from a list of measured and predicted phases of these elements, in the same method. Most of those were relaxed by a learned potential and then loosely by DFT, which in a few left the potential's cell as it was.", "In our tests the cohesive energies of 22 transition metals missed by 0.4 eV per atom on average, and a compound carries its elements' errors in proportion.", "A label such as O1 counts that element's sites, in the structure's order.", "The formation energy is relative to fcc Ca, hcp Sc (ferromagnetic in r²SCAN, unlike the real metal; the moments lower that metal by about 40 meV per Sc atom), rhombohedral Sb and O₂ molecules.", "The gap in r²SCAN is typically 20 to 30% too narrow, by our tests."], "values": {"formation_energy_eV_per_atom": -2.943, "energy_above_hull_meV_per_atom": 23, "cohesive_energy_eV_per_atom": 5.72, "band_gap_eV": 4.36, "gap_is_direct": true, "least_direct_gap_eV": 4.36, "density_g_per_cm3": 4.64, "volume_Å3_per_atom": 12.28, "magnetic_order": "none", "formation_energy_with_spin_orbit_eV_per_atom": -2.939, "band_gap_with_spin_orbit_eV": 4.37, "least_direct_gap_with_spin_orbit_eV": 4.37, "dimensions_of_bonding": 3, "is_polar": false, "nearest_neighbours_Å": {"Sb–O": 1.98, "Sc–O": 2.08, "Ca–O": 2.33}, "neighbours": {"Ca": "7 O (5 at 2.33 to 2.44 and 2 at 2.88 Å) [4 more O at 3.14 to 3.19 Å]", "Sc": "6 O (4 at 2.08 and 2 at 2.11 Å) [ScO₆ octahedron, angles 87 to 93°]", "Sb": "6 O (4 at 1.98 and 2 at 1.99 Å) [SbO₆ octahedron]", "O1": "1 Sb at 1.99 Å, 1 Sc at 2.11 Å and 3 Ca (1 at 2.33 and 2 at 2.88 Å)", "O2": "1 Sb at 1.98 Å, 1 Sc at 2.08 Å (Sb–O–Sc 154°) and 2 Ca at 2.42 and 2.44 Å"}, "shortest_distances_of_other_pairs_Å": {"Ca–Sb": 3.32, "Ca–Sc": 3.33, "Ca–Ca": 3.81, "Sc–Sb": 3.93}, "lowest_mixture_of_other_formulas": [{"formula": "Ca2Sb2O7", "space_group": "Imma", "share_of_atoms": 0.55, "formation_energy_eV_per_atom": -2.36, "structure_is_from": "the Materials Project"}, {"formula": "CaSc2O4", "space_group": "Pnma", "share_of_atoms": 0.35, "formation_energy_eV_per_atom": -3.692, "structure_is_from": "the Materials Project"}, {"formula": "CaO", "space_group": "Fm-3m", "share_of_atoms": 0.1, "formation_energy_eV_per_atom": -3.219, "structure_is_from": "the Materials Project"}], "energy_above_that_mixture_meV_per_atom": -32}, "structure": {"cell": {"a": 9.606, "b": 5.604, "c": 5.577, "beta": 125.1}, "sites": [["Ca", "4i", 0.2486, 0, 0.7295], ["Sc", "2a", 0, 0, 0], ["Sb", "2d", 0, 0.5, 0.5], ["O", "4i", 0.2584, 0, 0.1559], ["O", "8j", 0.0569, 0.2547, 0.315]], "relaxed_in": "r²SCAN", "before_relaxation": {"source": "a calculated one from the Alexandria database", "space_group": "C2/m", "cell": {"a": 9.712, "b": 5.666, "c": 5.625, "beta": 125.08}, "sites": [["Ca", "4i", 0.2489, 0, 0.7287], ["Sc", "2a", 0, 0, 0], ["Sb", "2d", 0, 0.5, 0.5], ["O", "4i", 0.258, 0, 0.1533], ["O", "8j", 0.0581, 0.2543, 0.3154]]}}, "notes_on_the_results": {"notes": ["Through its 7 O, Ca shares edges with 4 Ca, 3 Sc and 3 Sb, and corners with 2 Ca, 1 Sc and 1 Sb. Through its 6 O, Sc shares edges with 6 Ca, and corners with 2 Ca and 6 Sb. Through its 6 O, Sb shares edges with 6 Ca, and corners with 2 Ca and 6 Sc.", "The crystal lies 23 meV per atom above another structure of this formula, one from the Materials Project in space group P2_1/c. That structure has a formation energy of −2.966 eV per atom and 12.2 Å³ per atom, and is listed with 20 atoms in its primitive cell. On its own mesh of k-points, that structure's gap is 4.6 eV in r²SCAN. The Materials Project or the COD lists a sample in that space group.", "No moments survive from a start with parallel spins.", "The band gap is direct, at the zone-boundary point k = (1, 0, 0). Here k is in the reciprocal axes of the conventional cell."]}, "run_times": {"relaxation_and_ground_state": ["The learned potential PET-MAD, first guess at the structure, which DFT may not use (10 atoms): 16 s on 4 vCPUs (Intel Xeon).", "r²SCAN single point, 3 runs (10 atoms): from 6 s (48 k-points) to 14 s (300 k-points) on 4 vCPUs (AMD EPYC), summing to 31 s.", "r²SCAN relaxation (10 atoms, 4×4×4 k-mesh, 5 steps): 10 s on 4 vCPUs (AMD EPYC).", "r²SCAN single point with band energies, 3 runs (10 atoms, 4×4×4 k-mesh): from 8 s (bands at 15 k-points) to 17 s (bands at 142 k-points) on 4 vCPUs (AMD EPYC), summing to 33 s.", "r²SCAN+SOC single point with band energies (10 atoms, 48 k-points, bands at 10 k-points): 16 s on 4 vCPUs (AMD EPYC).", "Together these used 7.1 vCPU-minutes."]}}